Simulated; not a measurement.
{"formula": "SrCa4Ir", "space_group": "Immm", "property": "Bader charges", "method": {"name": "r²SCAN, with Bader's analysis of the density", "program": "our DFT code", "known_error": "In our tests on over 100 crystals, our DFT code's and VASP's mean charges of an element differed by 0.01 e in the median, and by about 0.3 e at most, in perchlorates, where our DFT code's match a calculation with all the electrons."}, "notes": ["Sites are numbered by element in the order of the structure's list, and are given only where an element's atoms differ by 0.05 e or more.", "A Bader charge is not an oxidation state: in a salt it's usually smaller, and in an alloy it also counts how the atoms share the space.", "Our own script averages the atoms' charges, and gives any maximum of the density on a bond between two like atoms of a non-metal or metalloid to those atoms.", "Electrons between the atoms, as in an electride, count as an atom's unless the density has a maximum there.", "The values leave out spin–orbit coupling."], "structure": {"cell": {"a": 6.338, "b": 7.962, "c": 18.245}, "sites": [["Sr", "4i", 0, 0, 0.2074], ["Ca", "4g", 0, 0.2184, 0], ["Ca", "4j", 0.5, 0, 0.3608], ["Ca", "8l", 0, 0.2413, 0.4023], ["Ir", "4f", 0.2829, 0.5, 0]], "relaxed_in": "r²SCAN", "starting_structure": "a calculated one from the Alexandria database"}, "values": {"mean_charges_e": {"Sr": 0.74, "Ca": 0.69, "Ir": -3.52}, "charges_of_unlike_sites_e": {"Ca1": 0.43, "Ca2": 0.74, "Ca3": 0.8}, "mean_basin_volumes_Å3": {"Sr": 40.3, "Ca": 31.4, "Ir": 64.3}}, "ground_state": {"method": "r²SCAN", "program": "our DFT code", "energy_above_hull_meV_per_atom": 48, "magnetic_order": "none"}, "run_times": {"this_property": ["Our DFT code, r²SCAN single point with Bader charges (12 atoms, 200 k-points): 22 s on 16 vCPUs (AMD EPYC)."]}}